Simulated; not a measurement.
{"formula": "CdFe2I2Br6", "space_group": "P-3", "property": "a calculation that gave no result", "of": {"calculation": "the peeling of one layer"}, "method": {"name": "the peeling of one layer, for the crystal as relaxed in r²SCAN+U+rVV10 (U = 2.5 eV on Fe)", "program": "The DFT code for the ground state"}, "notes": ["The remaining notes are on the crystal's structure and ground state.", "In our tests on five chlorides and bromides, the gap in r²SCAN with a U was up to 1.5 eV too narrow.", "r²SCAN+U+rVV10 can choose the wrong magnetic order, or give one to a crystal that really has none."], "caution": "Some of these results are doubtful; see the notes after them.", "structure": {"cell": {"a": 6.735, "c": 9.867}, "sites": [["Cd", "1a", 0, 0, 0], ["Fe", "2d", "1/3", "2/3", 0.2372], ["I", "2d", "1/3", "2/3", 0.4885], ["Br", "6g", -0.0093, 0.3311, 0.1636]], "relaxed_in": "r²SCAN+U+rVV10 (U = 2.5 eV on Fe)", "starting_structure": "a calculated one from the Alexandria database"}, "ground_state": {"method": "r²SCAN+U+rVV10", "program": "dft", "energy_above_hull_meV_per_atom": 150, "magnetic_order": "antiferromagnetic"}, "notes_on_the_results": {"notes": ["Those differ slightly, which adds to the error of any difference between the runs, and can by itself fail a check.", "One of the crystal's layers was to be taken out into vacuum, but the free layer's band gap or moments differ so much from the crystal's that its magnetic electrons may have settled in another state, so the two energies aren't compared."]}, "run_times": {"this_calculation": ["r²SCAN+U+rVV10 single point, 2 runs (11 atoms, spin-polarised): 16 s (48 k-points) and 73 s (16 k-points, cell with vacuum) on 4 vCPUs (Intel Xeon).", "r²SCAN+U+rVV10 single point (11 atoms, 16 k-points, spin-polarised, cell with vacuum): 94 s on 16 vCPUs (Intel Xeon).", "Together these used 31 vCPU-minutes."]}}